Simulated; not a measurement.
{"formula": "Cd2GeSe4", "space_group": "I-42m", "property": "spin–orbit splittings at the band edges", "method": {"name": "r²SCAN with spin–orbit coupling", "program": "dft", "known_error": "In our tests on 11 semiconductors with no atom heavier than tellurium, r²SCAN's split-off energies were typically 5% under the measured ones (in Carrier and Wei, arXiv:cond-mat/0403409), while its gaps are usually too narrow, and its spin splittings have had only one test against measurement (Sakano et al., arXiv:1205.3005)."}, "notes": ["The bands, and so the gap, were made self-consistent with spin–orbit coupling, with no atom moved.", "The remaining notes are on the crystal's structure and ground state.", "The gap in r²SCAN+rVV10 is typically 20 to 30% too narrow, by our tests."], "caution": "The crystal's structure or ground state is in some doubt; see the notes after the results.", "values": {"r²SCAN_gap_without_the_coupling_eV": 1.84, "r²SCAN_gap_with_the_coupling_eV": 1.78, "valence_top_at": "Γ", "conduction_bottom_at": "Γ", "valence_spin_splitting_meV": 0, "valence_spin_splitting_coefficient_α_eV_Å": "under 0.05", "conduction_spin_splitting_meV": 0, "conduction_spin_splitting_coefficient_α_eV_Å": "under 0.05"}, "structure": {"cell": {"a": 6.107, "c": 10.481}, "sites": [["Cd", "4d", 0, 0.5, 0.25], ["Ge", "2a", 0, 0, 0], ["Se", "8i", 0.2427, 0.2427, 0.1044]], "relaxed_in": "r²SCAN+rVV10", "starting_structure": "a calculated one, made by putting other elements into a structure from the Materials Project or the Crystallography Open Database and relaxing it with the learned potential PET-OMat"}, "ground_state": {"method": "r²SCAN+rVV10", "program": "dft", "energy_above_hull_meV_per_atom": 10, "magnetic_order": "none"}, "notes_on_the_results": {"notes": ["Without the coupling, neither edge is a threefold level that lies clear of the other bands, so no split-off energy is given.", "Spins at the valence edge: the band's two branches lie within 1 meV of each other. Near Γ they have no splitting that is linear in k, or one with a coefficient under 0.05 eV Å. The fit gives about 0.015, which is too small to be resolved here.", "Spins at the conduction edge: the band's two branches lie within 1 meV of each other. Near Γ they have no splitting that is linear in k, or one with a coefficient under 0.05 eV Å. The fit gives about 0.020, which is too small to be resolved here.", "The remaining notes are on the crystal's structure and ground state.", "The crystal lies 10 meV per atom above another structure of this formula, one built by analogy with a form of Hg₂GeSe₄, in space group I-4."]}, "run_times": {"this_property": ["r²SCAN single point, 2 runs (7 atoms): 10 s (75 k-points) and 12 s (200 k-points) on 4 vCPUs (Intel Xeon).", "r²SCAN single point with band energies, 2 runs (7 atoms, 75 k-points): 15 s (bands at 14 k-points) and 20 s (bands at 49 k-points) on 4 vCPUs (Intel Xeon).", "r²SCAN+SOC single point with band energies (7 atoms, 75 k-points, with a search for the band edges over many further k-points): 39 s on 16 vCPUs (Intel Xeon).", "Together these used 14 vCPU-minutes."]}}